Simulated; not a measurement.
{"formula": "CrSi2", "space_group": "I4/mmm", "property": "electron–phonon coupling and superconductivity", "method": {"name": "An attempt at harmonic phonons and their coupling to the electrons by linear response in r²SCAN, without spin–orbit coupling, and then at the isotropic Eliashberg equations, with an assumed μ* of 0.13, the conventional value (arXiv:cond-mat/9604124), which we take at the phonons' root mean square energy", "program": "dft"}, "notes": ["The DFT code relaxed the crystal again in r²SCAN, where its volume is the same. Linear response gave its harmonic phonons and their coupling to the electrons, on a mesh that stands for a supercell 11 Å wide. The electrons' smearing of 0.4 eV, with which the phonons were calculated, can hide a weak charge-density wave. For the sums over the Fermi surface, the phonons and their coupling were interpolated onto a much denser mesh."], "caution": "Some of these results are doubtful; see the notes after them.", "values": {"electron_phonon_coupling_lambda": null, "superconducting_temperature_K": null}, "structure": {"cell": {"a": 3.053, "c": 7.472}, "sites": [["Cr", "2a", 0, 0, 0], ["Si", "4e", 0, 0, 0.3373]], "relaxed_in": "r²SCAN", "starting_structure": "a calculated one from the Open Quantum Materials Database"}, "ground_state": {"method": "r²SCAN", "program": "dft", "energy_above_hull_meV_per_atom": 0, "magnetic_order": "none"}, "notes_on_the_results": {"notes": ["No value is given. It is a semimetal or a poor metal, with a plasma energy of 1.1 eV in r²SCAN, whose few carriers depend too much on the functional and the mesh.", "The run's numbers follow all the same. They may be far off.", "Coupling: λ = 0.06, with 0.06 states per eV per atom at r²SCAN's Fermi level. The phonons that couple have a logarithmic mean of 40.1 meV and a root mean square of 47.3 meV, so λ⟨ω²⟩ = 141 meV². That product goes inversely as the mass of the atoms that move, so it weighs light atoms most, and compares the strength of scattering only between crystals of like masses. The highest phonon is 65.7 meV.", "Phonons under 47.5 meV give half of λ. By wavevector, the 1% of the zone that couples most strongly gives half. The three lowest of the 9 branches give 18%. By the atoms that move, Cr gives 0.02 and Si gives 0.04.", "Transition: the isotropic Eliashberg equations give none down to 0.1 K with an assumed repulsion of μ* = 0.13, or even 0.10.", "The coupling makes the electrons 1 + λ = 1.06 times as heavy, and with that their heat capacity over the temperature is γ = 0.48 mJ/(mol K²) per formula unit. The bands alone give a plasma energy of E = 1.1 eV and a Fermi speed of v = 0.29 × 10⁶ m/s, in the mean over directions. With no isotropic transition, no gap, penetration depth or coherence length is given.", "With an eighth of the points on the mesh for the Fermi surface, λ comes out within 1%. The full mesh's density of states is within 3% of the converged one. The phonons' own mesh wasn't refined. At q = (0.5, 0, 0.5) in the reciprocal axes of the cell that is given, where a distortion would double the primitive cell, the phonons are merely interpolated, so an instability there could be missed. Correcting the interpolated phonons on a finer mesh of k-points moves λ by an estimated 18%, so it is rougher than usual."], "on_the_method": {"known_error": "In our tests on 39 superconductors it gave 0.3 to 5.5 times the measured transition temperature, and typically 1.3 times, on 20 its λ was typically 1.5 times the value inferred from experiment, and a few metals that hardly superconduct, or don't, got transitions of up to 12 K. Those runs had passed the checks that this one failed."}}, "run_times": {"this_property": ["r²SCAN single point (3 atoms, 243 k-points): 5 s on 4 vCPUs (Intel Xeon).", "r²SCAN relaxation (3 atoms, 1,125 k-points, 4 steps): 8 s on 4 vCPUs (Intel Xeon).", "r²SCAN relaxation (3 atoms, 6,561 k-points, 2 steps): 7 s on 16 vCPUs (Intel Xeon).", "r²SCAN DFPT electron–phonon coupling with its ground state, Boltzmann resistivity and Eliashberg equations (3 atoms, 864 k-points, 32-point q-mesh, 16,384-point fine k- and q-mesh): 35 min on 16 vCPUs (Intel Xeon).", "Together these used 9.3 vCPU-hours."]}}